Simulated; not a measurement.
{"formula": "Ba2Zr6BCl17", "space_group": "I4/m", "property": "large polarons", "method": {"name": "r²SCAN+rVV10, by Fröhlich's model and Feynman's solution of it, from the band masses, the Born charges and the vibrations at Γ, with the response to a field in r²SCAN", "program": "dft", "known_error": "In our tests on six simple semiconductors and halides, the electrons' coupling lay within 20% of the value that follows from measurements in five (listed by Devreese, arXiv:cond-mat/0004497) and was half of it in CuCl (whose measured phonon we took from memory), and holes, edges of d or f bands and compounds of Pb, Bi or Po weren't tested."}, "notes": ["Masses are in electron masses, at the polar phonons' energy from each band edge, and α is the Fröhlich coupling. The model leaves out short-range forces, which can trap a carrier whatever its α.", "Here k is in the reciprocal vectors of the cell that is given.", "The remaining notes are on the crystal's structure and ground state.", "The gap of a halide in r²SCAN+rVV10 is typically 25 to 35% too narrow, by our tests."], "caution": "Some of these results are doubtful; see the notes after them.", "structure": {"cell": {"a": 11.404, "c": 9.893}, "sites": [["Ba", "4d", 0, 0.5, 0.25], ["Zr", "4e", 0, 0, 0.2342], ["Zr", "8h", 0.0741, 0.187, 0], ["B", "2a", 0, 0, 0], ["Cl", "2b", 0, 0, 0.5], ["Cl", "8h", 0.1249, 0.7106, 0], ["Cl", "8h", 0.1444, 0.4093, 0], ["Cl", "16i", 0.0827, 0.2088, 0.2557]], "relaxed_in": "r²SCAN+rVV10", "starting_structure": "a measured one from the Crystallography Open Database"}, "values": {"electron_frohlich_coupling": 5.69, "electron_polaron_binding_meV": null, "electron_polaron_mass_m_e": null, "hole_frohlich_coupling": 9.19, "hole_polaron_binding_meV": null, "hole_polaron_mass_m_e": null, "mean_longitudinal_polar_phonon_meV": 18}, "ground_state": {"method": "r²SCAN+rVV10", "program": "dft", "energy_above_hull_meV_per_atom": 0, "magnetic_order": "none"}, "notes_on_the_results": {"notes": ["ε∞ is 4.30 and ε₀ is 8.80, and 1/ε∞ − 1/ε₀, as a mean over directions, is 0.119. The longitudinal polar modes that screen most lie between 8 and 39 meV. One mean stands for them only roughly.", "Electrons, at the zone-boundary point k = (1, 0, 0): the conductivity mass is 2.5, and α uses ⟨√m⟩² = 2.9. Summed over the polar modes, α is 5.69, and with a mean phonon of 19 meV the length √(ħ/2mω) is 8.4 Å. The polaron is bound by 118 meV, and its mass is 48. With the band's anisotropy, the coupling is taken to add to the polaron's mass as α = 7.36 would in a round band. By direction and band, the masses run from about 1.6 to 11 or more, so one mass stands for them only roughly. The polaron's binding and mass count as no value, since so strongly coupled a carrier may well trap itself and hop, which a large polaron's model doesn't describe.", "Holes, at a point near k = (0.25, 0.42, 0.44): the conductivity mass is 2.6, and α uses ⟨√m⟩² = 6.4, over 2 bands. Summed over the polar modes, α is 9.19, and with a mean phonon of 17 meV the length √(ħ/2mω) is 5.8 Å. The polaron is bound by 206 meV, and its mass is 5400. With the band's anisotropy, the coupling is taken to add to the polaron's mass as α = 18.64 would in a round band. The bands' mixing, which is left out, would make the polaron heavier. By direction and band, the masses run from about 0.62 to 270 or more, so one mass stands for them only roughly. The polaron's binding and mass count as no value, since so strongly coupled a carrier may well trap itself and hop, which a large polaron's model doesn't describe.", "With so narrow a calculated gap, ε∞ and a light band's mass can be far off, and the polarons' values with them."]}, "run_times": {"this_property": ["r²SCAN+rVV10 finite-difference Γ-point phonons with their ground state (26 atoms, 32 k-points): 6.6 min on 16 vCPUs (Intel Xeon).", "r²SCAN DFPT permittivity and Born charges with their ground state (26 atoms, 32 k-points, further k-points of its own for the field's response): 51 s on 16 vCPUs (AMD EPYC).", "r²SCAN+rVV10 single point with band energies, 2 runs (26 atoms, 3×3×3 k-mesh): 38 s (bands at 49 k-points) and 64 s (bands at 393 k-points) on 16 vCPUs (Intel Xeon).", "r²SCAN+rVV10 single point with band energies (26 atoms, 3×3×3 k-mesh, bands at 1 k-point): 31 s on 4 vCPUs (Intel Xeon).", "Together these used 2.5 vCPU-hours."]}}